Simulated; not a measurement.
{"step": "Hacac* → acac* + H*", "abbreviations": {"Hacac": "acetylacetone (enol), C5H8O2", "acac": "acetylacetonate, C5H7O2"}, "face": "CsCl-type RuSi(110)", "about": "Part of a network of reactions for the thermal atomic layer deposition of RuSi on itself. The slab was cut from the crystal at rev-vdW-DF2's lattice (a = 2.931 Å), and is 6.3 Å thick, with its lowest 50% of atoms held and Ru and Si outermost. In rev-vdW-DF2 it had the lowest surface energy of 8 endings of 5 low-index faces that aren't polar, each in its smallest cell, at chemical potentials midway between those of the film's equilibria with its two neighbouring solids. In rev-vdW-DF2's tests of this slab with Cl, CO and an adatom, a finer k-mesh than the energies' moved an energy of adsorption by up to 0.03 eV (1.5%), a wider cell (where the site was the same) by 0.02 eV (1.1%), and more held layers by 0.04 eV (2.2%), where the percentages are of those energies' mean size. The film is taken to be this form of the crystal, though it may grow in another, or be amorphous.", "method": "Plane-wave PAW DFT in our DFT code. rev-vdW-DF2 made the structures and vibrations, from starts that learned potentials proposed, and r²SCAN+rVV10, optB88-vdW and RPBE are single points on those structures. optB88-vdW is close kin to rev-vdW-DF2, so their agreement shows little, and RPBE has no dispersion, so it binds large fragments too weakly. A star marks what is adsorbed. Each fragment is alone in its cell on a clean face, where a film that grows is crowded and rough. Energies are electronic, with no zero-point energy unless they say so. The slab is Ru32Si32, with its lowest 32 atoms held, in a cell of 0.97 nm² by 25 Å, with a dipole correction. Its k-mesh is 2×2 shifted for structures and 3×3 for energies, which are extrapolated from a Gaussian smearing of 0.2 eV. Each energy had a search for lower electronic states. rev-vdW-DF2's also tested for a magnet, and the other methods have spin only where it found one. Wavenumbers are with the slab held still, so by the reduced mass the stretch of a bond to one of its atoms is too low, by up to about half where that atom is much the lighter. Reactants and products are each at their lowest found, and apart, from runs that aren't among those timed here. Free molecules and solids were relaxed in rev-vdW-DF2 too, in cells and meshes of their own, and each method has one cutoff for them and the slab. Atoms count as bonded within 1.22 times the sum of their covalent radii plus 0.1 Å, and hollows of different stacking aren't told apart.", "search": "The learned potential PET-MAD began 18 scans and 40 guesses with the bonds half made, and refined the lowest, which it also tried at 24 other places. Another learned potential climbed from 32 copies of the lowest tops. DFT tried 4 of the lowest paths, and a lower one may exist. Moves between sites and conformers are taken to be faster than the step. One calculator jumped between all these structures, which is the likely cause of any warning on its trajectory's energy.", "known_errors": ["Against 15 barriers of small molecules on Ru, Rh, Ir and NiAl, derived from measurements (three are those of functionals that match molecular beams, one of them RPBE), the mean absolute error was 0.41 eV (46% of the mean size) in rev-vdW-DF2, 0.50 (55%) in r²SCAN+rVV10, 0.35 (39%) in optB88-vdW and 0.16 (18%) in RPBE. On average rev-vdW-DF2 put the 7 from the gas 0.56 eV (77%) too low, the 5 splittings on the surface 0.29 eV (31%) too low and the 3 recombinations 0.28 eV (22%) too high. In rev-vdW-DF2, 29 differences between them of over 0.2 eV (0.87 on average) were 58% off, and 86% had the right sign. So rev-vdW-DF2 missed our pass mark (0.2 eV and 25%, with differences under 50% off and 85% right in sign). RPBE met it. Trends between faces are barely tested. No measured case had a halogen, a precursor or a large ligand, or was on Mo or a silicide.", "A random 162 steps were searched again on PET-MAD alone, about three times as hard and from another seed. In rev-vdW-DF2 its top was over 0.1 eV lower (about 14% of a typical barrier) in 24, and that much higher in 11. Only 10 of the lower ones were converged saddles that lead to the products, and those were at most 0.5 eV lower.", "As a test of the program alone, VASP made r²SCAN+rVV10 single points on the same structures for 1099 steps of smaller fragments without spin. Its barriers differed from our DFT code's by a mean 0.004 eV (0.6% of their mean size), and by at most 0.03."], "outcome": "The top is a saddle that was converged on DFT's forces, with a negative curvature along its mode. DFT relaxations from its two sides gave the structures before and after it. Those could stop at 0.05 eV/Å, so either may be a shelf and no true minimum.", "top_above_the_reactants_eV": {"rev-vdW-DF2": 0.69, "r²SCAN+rVV10": 0.71, "optB88-vdW": 0.63, "RPBE": 0.55, "range": "0.16 eV, 25% of their mean size (0.08 eV without RPBE)"}, "top_above_the_free_molecule_eV": {"rev-vdW-DF2": -0.2, "r²SCAN+rVV10": -0.23, "optB88-vdW": -0.32, "RPBE": 1.21, "range": "1.53 eV, 312% of their mean size (0.12 eV without RPBE)", "signs": "differ, but only by RPBE's"}, "reaction_energy_eV": {"rev-vdW-DF2": -0.11, "r²SCAN+rVV10": -0.2, "optB88-vdW": -0.13, "RPBE": -0.11, "range": "0.09 eV, 65% of their mean size (0.09 eV without RPBE)", "signs": "agree"}, "rates": {"about": "By transition-state theory, at kT/h over the highest in free energy of the top and the two sides, with no tunnelling, diffusion or count of equivalent paths. Where two fragments meet, a constant is per site, and is to be multiplied by both coverages. The adsorbate's atoms vibrate harmonically on a rigid slab, with imaginary modes and those under 50 cm⁻¹ raised to that, which understates the entropy of what is loosely bound.", "°C": [200, 300, 400], "forward": {"rev-vdW-DF2_zero_point_change_to_the_top_eV": -0.21, "rev-vdW-DF2_prefactor_over_the_top_at_300_°C_per_s": "1.6e+14", "log10_rate_constant_per_s": {"rev-vdW-DF2": [9.0, 10.1, 10.8], "r²SCAN+rVV10": [8.8, 9.8, 10.6], "optB88-vdW": [9.6, 10.5, 11.2], "RPBE": [10.5, 11.2, 11.8], "range": [1.7, 1.4, 1.2], "range_without_RPBE": [0.8, 0.7, 0.6]}}, "backward": {"rev-vdW-DF2_zero_point_change_to_the_top_eV": -0.06, "rev-vdW-DF2_prefactor_over_the_top_at_300_°C_per_s": "3.6e+13", "log10_rate_constant_per_s": {"rev-vdW-DF2": [5.7, 7.1, 8.1], "r²SCAN+rVV10": [4.5, 6.1, 7.2], "optB88-vdW": [6.0, 7.4, 8.4], "RPBE": [7.1, 8.3, 9.1], "range": [2.6, 2.2, 1.9], "range_without_RPBE": [1.5, 1.3, 1.2]}}, "from_the_gas": {"about": "Of an ideal gas that is trapped at every collision, and then either leaves or takes this step, on 15 sites a nm².", "collisions_per_site_and_s_at_10_Pa": [8100.0, 7300.0, 6800.0], "log10_chance_per_collision": {"rev-vdW-DF2": [-1.7, -2.2, -2.5], "r²SCAN+rVV10": [-1.4, -1.9, -2.2], "optB88-vdW": [-0.5, -1.1, -1.5], "RPBE": [-16.7, -14.6, -13.0], "range": [16.2, 13.5, 11.5], "range_without_RPBE": [1.2, 1.1, 1.0]}}}, "in_rev-vdW-DF2": {"apart": {"Hacac*": "C to 1 Ru (×2); O to 1 Si", "acac*": "O to 1 Ru; C to 1 Ru (×2); O to 1 Si", "H*": "H to 1 Ru"}, "along_the_path": {"before": {"eV_against_the_top_on_the_structures_mesh": -0.43, "parting_O14–H15_Å": 1.01, "bonded": "C to 1 Ru (×2); O to 1 Si"}, "top": {"eV_against_the_top_on_the_structures_mesh": 0.0, "parting_O14–H15_Å": 1.32, "bonded": "O to 1 Si; C to 1 Ru; H to 1 Ru"}, "after": {"eV_against_the_top_on_the_structures_mesh": -0.19, "parting_O14–H15_Å": 2.1, "bonded": "O to 1 Si; C to 1 Ru; H to 1 Ru"}}, "at_the_top": {"bonds_to_the_slab_Å": {"O6–Si(s)": [1.82], "C7–Ru(s)": [2.4], "H15–Ru(s)": [1.81]}, "own_bonds_Å": {"C1–C5": 1.49, "C5–O6": 1.31, "C5–C7": 1.43, "C7–C9": 1.45, "C9–C10": 1.5, "C9–O14": 1.27}, "bader_charge_e": -0.51, "bader_charges_e": {"C1": 0.0, "C5": 0.68, "O6": -1.3, "C7": -0.12, "C9": 0.81, "C10": 0.0, "O14": -1.06}, "work_function_eV": {"clean": 5.14, "with_it": 4.18}, "d_band_centre_of_the_bonded_atoms_when_clean_eV": -1.33, "largest_move_of_a_slab_atom_Å": 0.57, "wavenumbers_cm-1": "873i 47 71 84 88 106 132 154 202 210 276 299 378 418 488 544 579 636 761 853 882 924 958 976 991 1003 1009 1166 1221 1328 1334 1343 1399 1400 1412 1420 1439 1553 2908 2926 2962 2981 3039 3049 3056", "structure_Å": "C1 0.00 0.00 3.23; H2 0.46 0.10 4.23; H3 0.62 -0.72 2.67; H4 -1.02 -0.38 3.34; C5 0.05 1.34 2.58; O6 1.25 1.79 2.31; C7 -1.14 2.11 2.40; H8 -2.05 1.56 2.66; C9 -1.18 3.49 2.87; C10 -2.45 3.97 3.50; H11 -2.45 5.06 3.57; H12 -3.33 3.63 2.92; H13 -2.55 3.54 4.51; O14 -0.19 4.29 2.83; H15 0.44 4.23 1.67; Si(s) 1.48 2.20 0.55; Ru(s) -1.15 2.07 0.00; Ru(s) 0.57 4.45 -0.12"}}, "notes": ["In RPBE the reactant lies above the free molecule at this structure, so that method's rates here mean little.", "No barrier was sought between the gas and its adsorbed state."], "run_times": ["a search for a fragment's poses with the learned potential PET-MAD (79 atoms): 619 s on 16 vCPUs (Intel Xeon).", "a search for a step's saddles with the learned potential PET-MAD (79 atoms): 1,301 s on 16 vCPUs (AMD EPYC).", "rev-vdW-DF2 search for a saddle and its ends in our DFT code, with the learned potential PET-MAD choosing the steps, 2 runs (79 atoms): 534 to 545 s each on 16 vCPUs (AMD EPYC, Intel Xeon).", "rev-vdW-DF2 relaxation of a slab in our DFT code (64 atoms): 22 s on 16 vCPUs (AMD EPYC).", "rev-vdW-DF2 single point on a slab in our DFT code, with a search for lower electronic states, 3 runs (64 to 79 atoms): 13 to 188 s each on 16 vCPUs (AMD EPYC).", "r²SCAN+rVV10 single point on a slab in our DFT code, with a search for lower electronic states, 2 runs (64 to 79 atoms): 79 to 127 s each on 16 vCPUs (AMD EPYC).", "optB88-vdW single point on a slab in our DFT code, with a search for lower electronic states, 2 runs (64 to 79 atoms): 22 to 29 s each on 16 vCPUs (AMD EPYC).", "RPBE single point on a slab in our DFT code, with a search for lower electronic states, 2 runs (64 to 79 atoms): 19 to 92 s each on 16 vCPUs (AMD EPYC, Intel Xeon).", "searches for saddles and their ends with a learned potential, and not DFT (79 atoms): 17 s on one shared H100.", "rev-vdW-DF2 force constants of an adsorbate by finite differences in our DFT code, 3 runs (79 atoms): 301 to 694 s each on 16 vCPUs (AMD EPYC, Intel Xeon)."]}